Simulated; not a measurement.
{"formula": "C18H22N2O6", "space_group": "C2", "property": "electric field gradients and quadrupole couplings", "method": {"name": "r²SCAN+rVV10", "program": "dft", "known_error": "In our tests on 74 crystals, 83 quadrupole couplings of various elements lay typically 10% from the measured ones, and within 25% four times in five, though small ones can be far off."}, "notes": ["The gradients are for atoms at rest. Vzz is the tensor's principal value of largest size. A coupling is the size of eQVzz/h, for the isotope's tabulated quadrupole moment Q (Stone, IAEA, INDC(NDS)-0833, 2021). A site's number counts its element's sites in the structure's order.", "Our tests had no ²H, and no ¹⁴N in a molecule. Where water or a CH₃, NH₃ or NH₄ group turns, a measured coupling is an average, and can be far smaller."], "caution": "Some of these results are doubtful; see the notes after them.", "values": {"sites": {"C1": {"Vzz_1e21_V_per_m2": 1.01, "asymmetry": 0.82}, "C2": {"Vzz_1e21_V_per_m2": 3.68, "asymmetry": 0.46}, "C3": {"Vzz_1e21_V_per_m2": 1.36, "asymmetry": 0.74}, "C4": {"Vzz_1e21_V_per_m2": 0.67, "asymmetry": 0.58}, "C5": {"Vzz_1e21_V_per_m2": -3.0, "asymmetry": 0.93}, "C6": {"Vzz_1e21_V_per_m2": 3.34, "asymmetry": 0.08}, "C7": {"Vzz_1e21_V_per_m2": 5.01, "asymmetry": 0.08}, "C8": {"Vzz_1e21_V_per_m2": 2.98, "asymmetry": 0.51}, "C9": {"Vzz_1e21_V_per_m2": 3.57, "asymmetry": 0.99}, "H1": {"Vzz_1e21_V_per_m2": 2.76, "asymmetry": 0.02, "isotope": "2H", "quadrupole_coupling_size_MHz": 0.191, "highest_NQR_line_MHz": 0.144}, "H2": {"Vzz_1e21_V_per_m2": 2.77, "asymmetry": 0.01, "isotope": "2H", "quadrupole_coupling_size_MHz": 0.191, "highest_NQR_line_MHz": 0.144}, "H3": {"Vzz_1e21_V_per_m2": 2.65, "asymmetry": 0.02, "isotope": "2H", "quadrupole_coupling_size_MHz": 0.183, "highest_NQR_line_MHz": 0.138}, "H4": {"Vzz_1e21_V_per_m2": 2.77, "asymmetry": 0.01, "isotope": "2H", "quadrupole_coupling_size_MHz": 0.192, "highest_NQR_line_MHz": 0.144}, "H5": {"Vzz_1e21_V_per_m2": 2.78, "asymmetry": 0.07, "isotope": "2H", "quadrupole_coupling_size_MHz": 0.192, "highest_NQR_line_MHz": 0.148}, "H6": {"Vzz_1e21_V_per_m2": 2.77, "asymmetry": 0.09, "isotope": "2H", "quadrupole_coupling_size_MHz": 0.191, "highest_NQR_line_MHz": 0.148}, "H7": {"Vzz_1e21_V_per_m2": 2.83, "asymmetry": 0.11, "isotope": "2H", "quadrupole_coupling_size_MHz": 0.196, "highest_NQR_line_MHz": 0.152}, "H8": {"Vzz_1e21_V_per_m2": 2.65, "asymmetry": 0.07, "isotope": "2H", "quadrupole_coupling_size_MHz": 0.183, "highest_NQR_line_MHz": 0.14}, "H9": {"Vzz_1e21_V_per_m2": 2.69, "asymmetry": 0.06, "isotope": "2H", "quadrupole_coupling_size_MHz": 0.186, "highest_NQR_line_MHz": 0.142}, "H10": {"Vzz_1e21_V_per_m2": 2.74, "asymmetry": 0.07, "isotope": "2H", "quadrupole_coupling_size_MHz": 0.189, "highest_NQR_line_MHz": 0.145}, "H11": {"Vzz_1e21_V_per_m2": 2.76, "asymmetry": 0.08, "isotope": "2H", "quadrupole_coupling_size_MHz": 0.191, "highest_NQR_line_MHz": 0.147}, "O1": {"Vzz_1e21_V_per_m2": -17.0, "asymmetry": 0.02, "isotope": "17O", "quadrupole_coupling_size_MHz": 10.5, "highest_NQR_line_MHz": 3.16}, "O2": {"Vzz_1e21_V_per_m2": 15.6, "asymmetry": 0.42, "isotope": "17O", "quadrupole_coupling_size_MHz": 9.69, "highest_NQR_line_MHz": 2.81}, "O3": {"Vzz_1e21_V_per_m2": -14.4, "asymmetry": 0.01, "isotope": "17O", "quadrupole_coupling_size_MHz": 8.93, "highest_NQR_line_MHz": 2.68}, "N": {"Vzz_1e21_V_per_m2": -7.69, "asymmetry": 0.08, "Vzz_axis": "along b", "isotope": "14N", "quadrupole_coupling_size_MHz": 3.8, "highest_NQR_line_MHz": 2.93}}}, "structure": {"cell": {"a": 11.305, "b": 6.998, "c": 11.735, "beta": 111.35}, "sites": [["C", "4c", 0.018, 0, 0.3329], ["C", "4c", 0.0455, 0.4958, 0.632], ["C", "4c", 0.0387, 0.9148, 0.2218], ["C", "4c", 0.0867, 0.4889, 0.4374], ["C", "4c", 0.1358, 0.4854, 0.5637], ["C", "4c", 0.1473, 0.9821, 0.4358], ["C", "4c", 0.1573, 0.327, 0.0035], ["C", "4c", 0.1758, 0.9704, 0.2407], ["C", "4c", 0.1856, 0.1654, 0.1873], ["H", "4c", 0.0081, 0.1504, 0.6832], ["H", "4c", 0.0279, 0.9676, 0.8653], ["H", "4c", 0.0311, 0.7593, 0.2219], ["H", "4c", 0.0568, 0.9259, 0.6467], ["H", "4c", 0.1049, 0.3018, 0.907], ["H", "4c", 0.1152, 0.4445, 0.0365], ["H", "4c", 0.1471, 0.4821, 0.3841], ["H", "4c", 0.156, 0.8522, 0.4903], ["H", "4c", 0.1694, 0.1041, 0.4984], ["H", "4c", 0.2199, 0.8668, 0.1995], ["H", "4c", 0.2439, 0.8606, 0.9806], ["O", "4c", 0.0872, 0.5077, 0.7454], ["O", "4c", 0.1508, 0.1524, 0.066], ["O", "4c", 0.216, 0.3123, 0.2448], ["N", "4c", 0.239, 0.9742, 0.3735]], "relaxed_in": "r²SCAN+rVV10", "starting_structure": "a measured one from the Crystallography Open Database"}, "ground_state": {"method": "r²SCAN+rVV10", "program": "dft", "energy_above_hull_meV_per_atom": 208, "magnetic_order": "none"}, "notes_on_the_results": {"notes": ["Among the atoms of N, Vzz lies along 2 different directions.", "By Löwdin's projections, N's p orbital along the axis of Vzz holds 1.53 electrons, and the two across it 1.17 each on average. These counts move charge from anions to cations, so they compare only between sites with like neighbours, and to about 0.03 electron. In our tests such counts followed large changes of a gradient, but not always those of about 10%.", "Where the asymmetry is near 1, Vzz's sign and axis say little.", "The remaining notes are on the crystal's structure and ground state.", "In our tests on crystals of molecules, so narrow a gap in r²SCAN+rVV10 was typically 25 to 40% narrower than HSE06's, which may itself be too narrow."]}, "run_times": {"this_property": ["r²SCAN+rVV10 single point with electric field gradients (48 atoms, 96 k-points): 29 s on 16 vCPUs (Intel Xeon).", "r²SCAN+rVV10 single point (48 atoms, 96 k-points): 36 s on 16 vCPUs (Intel Xeon).", "Together these used 17 vCPU-minutes."]}}